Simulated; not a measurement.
{"formula": "Cs2SiBr6", "space_group": "Fm-3m", "property": "relaxed structure and formation energy", "method": {"name": "r²SCAN+rVV10", "program": "dft"}, "notes": ["A learned potential took the relaxation's first steps, and DFT finished it. No distortion of lower symmetry was looked for, except any that an order of spins or orbitals brings, so the crystal may be unstable against one.", "The hull is built from a list of measured and predicted phases of these elements, in the same method. Most of those were relaxed by a learned potential and then loosely by DFT, which in a few left the potential's cell as it was.", "The formation energy is relative to bcc Cs, diamond Si and solid Br₂.", "Our list of phases has no other structure of this formula, so none was compared.", "The gap of a halide in r²SCAN+rVV10 is typically 25 to 35% too narrow, by our tests."], "structure": {"cell": {"a": 10.563}, "sites": [["Cs", "8c", 0.25, 0.25, 0.25], ["Si", "4a", 0, 0, 0], ["Br", "24e", 0.2294, 0, 0]], "relaxed_in": "r²SCAN+rVV10", "before_relaxation": {"source": "a calculated one from the Alexandria database", "space_group": "Fm-3m", "cell": {"a": 10.996}, "sites": [["Cs", "8c", 0.25, 0.25, 0.25], ["Si", "4a", 0, 0, 0], ["Br", "24e", 0.2221, 0, 0]]}}, "values": {"formation_energy_eV_per_atom": -1.395, "energy_above_hull_meV_per_atom": 14, "cohesive_energy_eV_per_atom": 3.09, "band_gap_eV": 1.98, "gap_is_direct": true, "least_direct_gap_eV": 1.98, "density_g_per_cm3": 4.36, "volume_Å3_per_atom": 32.74, "magnetic_order": "none", "dimensions_of_bonding": 3, "is_polar": false, "nearest_neighbours_Å": {"Si–Br": 2.42, "Cs–Br": 3.74}, "neighbours": {"Cs": "12 Br at 3.74 Å [CsBr₁₂ cuboctahedron]", "Si": "6 Br at 2.42 Å [SiBr₆ octahedron]", "Br": "1 Si at 2.42 Å and 4 Cs at 3.74 Å"}, "lowest_mixture_of_other_formulas": [{"formula": "SiBr4", "space_group": "Pa-3", "share_of_atoms": 0.556, "formation_energy_eV_per_atom": -0.888, "structure_is_from": "the Materials Project"}, {"formula": "CsBr", "space_group": "Pm-3m", "share_of_atoms": 0.444, "formation_energy_eV_per_atom": -2.06, "structure_is_from": "the Materials Project"}], "energy_above_that_mixture_meV_per_atom": 14}, "notes_on_the_results": {"notes": ["The relaxed crystal is itself among the listed phases, one built by analogy with a form of Cs₂SnBr₆.", "No moments survive from a start with parallel spins.", "The band gap is direct, at Γ."], "on_the_method": {"known_error": "On compounds with a large volume per atom in our tests, it missed measured formation enthalpies by 0.06 eV per atom and volumes by 1.7% on average. Its competing phases and elements may have used any of our builds. Put on one zero, their energies agreed within 0.13 meV per atom in nine of ten, but about one magnetic run in fifty ended in another state."}}, "run_times": {"relaxation_and_ground_state": ["The learned potential PET-MAD, first guess at the structure, which DFT may not use (9 atoms): 19 s on 4 vCPUs (AMD EPYC).", "r²SCAN+rVV10 single point, 2 runs (9 atoms): 9 s (3×3×3 k-mesh, spin-polarised) and 9 s (5×5×5 k-mesh) on 4 vCPUs (Intel Xeon).", "r²SCAN+rVV10 relaxation (9 atoms, 3×3×3 k-mesh, 5 steps): 15 s on 4 vCPUs (Intel Xeon).", "r²SCAN+rVV10 single point with band energies, 2 runs (9 atoms, 3×3×3 k-mesh): 6 s (bands at 2 k-points) and 11 s (bands at 20 k-points) on 4 vCPUs (Intel Xeon).", "Together these used 4.6 vCPU-minutes."]}}